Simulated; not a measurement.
{"formula": "Cu2MgCr4S8", "space_group": "R-3m", "property": "electric field gradients and quadrupole couplings", "method": {"name": "r²SCAN", "program": "dft", "known_error": "In our tests on 74 crystals, none a known magnet or with a U, 83 quadrupole couplings lay typically 10% from the measured ones, but small ones can be far off, and in four salts with nearly degenerate d orbitals Fe's Mössbauer splittings were mostly 1.6 to 3 times too large."}, "notes": ["The gradients are for atoms at rest. Vzz is the tensor's principal value of largest size. A coupling is the size of eQVzz/h, for the isotope's tabulated quadrupole moment Q (Stone, IAEA, INDC(NDS)-0833, 2021). A site's number counts its element's sites in the structure's order.", "The gradients are those of the magnetic state, whose order, uneven filling of the orbitals or slight distortion can give a site a gradient or an asymmetry that the structure's symmetry forbids. Where it makes a site's atoms differ, the largest is given. An NQR line leaves out the hyperfine field of that order, which would split it.", "The remaining notes are on the crystal's structure and ground state.", "r²SCAN can choose the wrong magnetic order, or give one to a crystal that really has none."], "caution": "Some of these results are doubtful; see the notes after them.", "structure": {"cell": {"a": 6.999, "c": 17.822}, "sites": [["Cu", "6c", 0, 0, 0.1406], ["Mg", "3a", 0, 0, 0], ["Cr", "3b", 0, 0, 0.5], ["Cr", "9e", 0.5, 0, 0], ["S", "6c", 0, 0, 0.2635], ["S", "18h", 0.1576, 0.8424, 0.5852]], "relaxed_in": "r²SCAN", "starting_structure": "a calculated one from the Materials Project"}, "values": {"sites": {"Cu": {"Vzz_1e21_V_per_m2": -1.83, "asymmetry": 0.0, "Vzz_axis": "along c (towards a neighbouring S)", "isotope": "63Cu", "quadrupole_coupling_size_MHz": 9.76, "highest_NQR_line_MHz": 4.88}, "Mg": {"Vzz_1e21_V_per_m2": -1.49, "asymmetry": 0.0, "isotope": "25Mg", "quadrupole_coupling_size_MHz": 7.16, "highest_NQR_line_MHz": 2.15}, "Cr1": {"Vzz_1e21_V_per_m2": -1.1, "asymmetry": 0.0, "isotope": "53Cr", "quadrupole_coupling_size_MHz": 3.98, "highest_NQR_line_MHz": 1.99}, "Cr2": {"Vzz_1e21_V_per_m2": -3.16, "asymmetry": 0.25, "isotope": "53Cr", "quadrupole_coupling_size_MHz": 11.5, "highest_NQR_line_MHz": 5.79}, "S1": {"Vzz_1e21_V_per_m2": 1.34, "asymmetry": 0.0, "isotope": "33S", "quadrupole_coupling_size_MHz": 2.25, "highest_NQR_line_MHz": 1.12}, "S2": {"Vzz_1e21_V_per_m2": -2.34, "asymmetry": 0.99, "isotope": "33S", "quadrupole_coupling_size_MHz": 3.93, "highest_NQR_line_MHz": 2.26}}}, "ground_state": {"method": "r²SCAN", "program": "dft", "energy_above_hull_meV_per_atom": 20, "magnetic_order": "ferromagnetic"}, "notes_on_the_results": {"notes": ["By Löwdin's projections, Cu's d orbitals hold 9.78 electrons, and dxy + dx²−y² − (dxz + dyz)/2 − dz² is +0.06, with z along the axis of Vzz. These counts move charge from anions to cations, so they compare only between sites with like neighbours, and to about 0.03 electron. A positive imbalance makes Vzz more positive, but uneven p orbitals, which aren't counted, often outweigh it.", "Where the asymmetry is near 1, Vzz's sign and axis say little.", "The remaining notes are on the crystal's structure and ground state.", "Learned potentials relaxed some other structures of this formula and put them higher, and DFT didn't calculate them, so one may still be lower.", "Without a U, the gap in r²SCAN of a compound with moments on an open d shell can be several times too narrow."]}, "run_times": {"this_property": ["r²SCAN single point with electric field gradients (15 atoms, 6×6×6 k-mesh, spin-polarised): 22 s on 16 vCPUs (AMD EPYC).", "r²SCAN single point (15 atoms, 6×6×6 k-mesh, spin-polarised): 26 s on 16 vCPUs (AMD EPYC).", "Together these used 13 vCPU-minutes."]}}